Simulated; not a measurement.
{"series": "The ions of MoCp(OH)ₙ, in the gas", "what_changes": "the number of OH ligands, n", "about": "These values are gathered from the members' own records, and the series may have further members that aren't given here. A pair of members is compared in the methods that have both. The methods disagree on it if two put it in opposite orders, each by more than any stated margin, and it's otherwise too close to tell if one is within that margin. Signs are counted likewise. A percentage is null where the mean size is within the margin. Agreement between methods doesn't show that they're right.", "quantities": [{"quantity": "the vertical ionisation energy, in eV", "methods_and_checks": ["Single points in PySCF, in a triple-zeta basis with diffuse functions (quadruple zeta for CCSD(T)), on ωB97X-D3(BJ) structures, with a shared spin–orbit shift and, unless the value is vertical, zero-point energy. A member may never have been made. The check that follows covers only the members that are marked as within it. On 24 measured vertical ionisation energies of transition metals' compounds (d⁰ and d¹⁰ halides and oxides, metallocenes and two carbonyls), ωB97M-V is off by a mean of 0.22 eV (2.3%), which passes the limit of 5% that was set beforehand, as do its trends."], "members": [{"member": "MoCp", "note": "It's within the check.", "ωB97M-V": 6.14, "PBE0-D3(BJ)": 6.13, "r²SCAN-D4": 6.2, "B2GP-PLYP-D3(BJ)": 6.09, "CCSD(T)": 6.18}, {"member": "MoCp(OH)", "ωB97M-V": 6.34, "PBE0-D3(BJ)": 6.23, "r²SCAN-D4": 6.21, "B2GP-PLYP-D3(BJ)": 6.32, "CCSD(T)": 6.35}, {"member": "MoCp(OH)2", "note": "The methods disagree on the spin of MoCp(OH)2: the quartet is lower in PBE0-D3(BJ) and r²SCAN-D4, by up to 0.10 eV. The relaxed MoCp(OH)2 is taken as the doublet in every method.", "ωB97M-V": 6.5, "PBE0-D3(BJ)": 6.28, "r²SCAN-D4": 6.19, "B2GP-PLYP-D3(BJ)": 6.32, "CCSD(T)": 6.45}], "agreement": {"margin": 0.05, "all methods": {"on_each_member's_sign": {"agree": 3, "disagree": 0}, "on_each_pair's_order": {"agree": 0, "disagree": 0, "too_close_to_tell": 3}}, "PBE0-D3(BJ) against ωB97M-V": {"on_each_member's_sign": {"agree": 3, "disagree": 0}, "on_each_pair's_order": {"agree": 2, "disagree": 0, "too_close_to_tell": 1}, "mean_difference": -0.113, "mean_absolute_difference_as_percent_of_the_mean_size": 1.8, "mean_absolute_difference_in_changes_between_members_as_percent_of_their_mean_size": 58.3}, "r²SCAN-D4 against ωB97M-V": {"on_each_member's_sign": {"agree": 3, "disagree": 0}, "on_each_pair's_order": {"agree": 0, "disagree": 0, "too_close_to_tell": 3}, "mean_difference": -0.127, "mean_absolute_difference_as_percent_of_the_mean_size": 2.6, "mean_absolute_difference_in_changes_between_members_as_percent_of_their_mean_size": 102.8}, "B2GP-PLYP-D3(BJ) against ωB97M-V": {"on_each_member's_sign": {"agree": 3, "disagree": 0}, "on_each_pair's_order": {"agree": 2, "disagree": 0, "too_close_to_tell": 1}, "mean_difference": -0.0833, "mean_absolute_difference_as_percent_of_the_mean_size": 1.3, "mean_absolute_difference_in_changes_between_members_as_percent_of_their_mean_size": 44.4}, "CCSD(T) against ωB97M-V": {"on_each_member's_sign": {"agree": 3, "disagree": 0}, "on_each_pair's_order": {"agree": 3, "disagree": 0}, "mean_difference": 0.0, "mean_absolute_difference_as_percent_of_the_mean_size": 0.5, "mean_absolute_difference_in_changes_between_members_as_percent_of_their_mean_size": 25.0}}}, {"quantity": "the adiabatic ionisation energy, in eV", "methods_and_checks": ["Single points in PySCF, in a triple-zeta basis with diffuse functions (quadruple zeta for CCSD(T)), on ωB97X-D3(BJ) structures, with a shared spin–orbit shift and, unless the value is vertical, zero-point energy. A member may never have been made. Each ion has the lowest form that any start reached. Other isomers weren't searched for, and may lie lower. The check that follows covers only the members that are marked as within it. On 23 measured adiabatic ionisation energies of transition metals' compounds (small oxides, carbonyls, Cp compounds and three monofluorides), ωB97M-V is off by a mean of 0.22 eV (2.9%), which passes the limit of 5% that was set beforehand, as do its trends."], "members": [{"member": "MoCp", "note": "It's within the check.", "ωB97M-V": 5.75, "PBE0-D3(BJ)": 5.79, "r²SCAN-D4": 5.93, "B2GP-PLYP-D3(BJ)": 5.63, "CCSD(T)": 5.77}, {"member": "MoCp(OH)", "ωB97M-V": 6.19, "PBE0-D3(BJ)": 6.07, "r²SCAN-D4": 6.05, "B2GP-PLYP-D3(BJ)": 6.15, "CCSD(T)": 6.18}, {"member": "MoCp(OH)2", "note": "The methods disagree on the spin of MoCp(OH)2: the quartet is lower in PBE0-D3(BJ) and r²SCAN-D4, by up to 0.10 eV. The relaxed MoCp(OH)2 is taken as the doublet in every method. The methods disagree on the spin of MoCp(OH)2⁺: the triplet is lower in r²SCAN-D4, by up to 0.03 eV. The relaxed MoCp(OH)2⁺ is taken as the singlet in every method.", "ωB97M-V": 6.23, "PBE0-D3(BJ)": 6.24, "r²SCAN-D4": 6.2, "B2GP-PLYP-D3(BJ)": 6.08, "CCSD(T)": 6.18}], "agreement": {"margin": 0.05, "all methods": {"on_each_member's_sign": {"agree": 3, "disagree": 0}, "on_each_pair's_order": {"agree": 2, "disagree": 1}}, "PBE0-D3(BJ) against ωB97M-V": {"on_each_member's_sign": {"agree": 3, "disagree": 0}, "on_each_pair's_order": {"agree": 2, "disagree": 0, "too_close_to_tell": 1}, "mean_difference": -0.0233, "mean_absolute_difference_as_percent_of_the_mean_size": 0.9, "mean_absolute_difference_in_changes_between_members_as_percent_of_their_mean_size": 33.3}, "r²SCAN-D4 against ωB97M-V": {"on_each_member's_sign": {"agree": 3, "disagree": 0}, "on_each_pair's_order": {"agree": 2, "disagree": 0, "too_close_to_tell": 1}, "mean_difference": 0.00333, "mean_absolute_difference_as_percent_of_the_mean_size": 1.9, "mean_absolute_difference_in_changes_between_members_as_percent_of_their_mean_size": 66.7}, "B2GP-PLYP-D3(BJ) against ωB97M-V": {"on_each_member's_sign": {"agree": 3, "disagree": 0}, "on_each_pair's_order": {"agree": 2, "disagree": 0, "too_close_to_tell": 1}, "mean_difference": -0.103, "mean_absolute_difference_as_percent_of_the_mean_size": 1.7, "mean_absolute_difference_in_changes_between_members_as_percent_of_their_mean_size": 22.9}, "CCSD(T) against ωB97M-V": {"on_each_member's_sign": {"agree": 3, "disagree": 0}, "on_each_pair's_order": {"agree": 2, "disagree": 0, "too_close_to_tell": 1}, "mean_difference": -0.0133, "mean_absolute_difference_as_percent_of_the_mean_size": 0.4, "mean_absolute_difference_in_changes_between_members_as_percent_of_their_mean_size": 14.6}}}, {"quantity": "the adiabatic electron affinity, in eV", "methods_and_checks": ["Single points in PySCF, in a triple-zeta basis with diffuse functions (quadruple zeta for CCSD(T)), on ωB97X-D3(BJ) structures, with a shared spin–orbit shift and, unless the value is vertical, zero-point energy. A member may never have been made. Each ion has the lowest form that any start reached. Other isomers weren't searched for, and may lie lower. The check that follows covers only the members that are marked as within it. On 36 measured adiabatic electron affinities of transition metals' compounds (mostly oxides and carbonyls, with only two halides), ωB97M-V is off by a mean of 0.20 eV (9.8%), which passes the limit of 12% that was set beforehand, as do its trends."], "members": [{"member": "MoCp", "note": "It's within the check.", "ωB97M-V": 0.94, "PBE0-D3(BJ)": 0.97, "r²SCAN-D4": 1.06, "B2GP-PLYP-D3(BJ)": 0.95, "CCSD(T)": 1.12}, {"member": "MoCp(OH)", "note": "In the reference determinant of B2GP-PLYP-D3(BJ), MoCp(OH)⁻ is a mixture of spins (⟨S²⟩ is 1.63, against 0.75 for a pure doublet), which makes B2GP-PLYP-D3(BJ) less sure. In B2GP-PLYP-D3(BJ), MoCp(OH)⁻ slid away from the electronic state that it started in.", "ωB97M-V": 0.32, "PBE0-D3(BJ)": 0.19, "r²SCAN-D4": 0.26, "B2GP-PLYP-D3(BJ)": -0.08, "CCSD(T)": 0.49}, {"member": "MoCp(OH)2", "note": "The methods disagree on the spin of MoCp(OH)2: the quartet is lower in PBE0-D3(BJ) and r²SCAN-D4, by up to 0.10 eV. The relaxed MoCp(OH)2 is taken as the doublet in every method.", "ωB97M-V": 0.78, "PBE0-D3(BJ)": 0.81, "r²SCAN-D4": 0.82, "B2GP-PLYP-D3(BJ)": 0.86, "CCSD(T)": 0.9}], "agreement": {"margin": 0.05, "all methods": {"on_each_member's_sign": {"agree": 2, "disagree": 1}, "on_each_pair's_order": {"agree": 3, "disagree": 0}}, "PBE0-D3(BJ) against ωB97M-V": {"on_each_member's_sign": {"agree": 3, "disagree": 0}, "on_each_pair's_order": {"agree": 3, "disagree": 0}, "mean_difference": -0.0233, "mean_absolute_difference_as_percent_of_the_mean_size": 9.3, "mean_absolute_difference_in_changes_between_members_as_percent_of_their_mean_size": 25.8}, "r²SCAN-D4 against ωB97M-V": {"on_each_member's_sign": {"agree": 3, "disagree": 0}, "on_each_pair's_order": {"agree": 3, "disagree": 0}, "mean_difference": 0.0333, "mean_absolute_difference_as_percent_of_the_mean_size": 10.8, "mean_absolute_difference_in_changes_between_members_as_percent_of_their_mean_size": 29.0}, "B2GP-PLYP-D3(BJ) against ωB97M-V": {"on_each_member's_sign": {"agree": 2, "disagree": 1}, "on_each_pair's_order": {"agree": 3, "disagree": 0}, "mean_difference": -0.103, "mean_absolute_difference_as_percent_of_the_mean_size": 24.0, "mean_absolute_difference_in_changes_between_members_as_percent_of_their_mean_size": 77.4}, "CCSD(T) against ωB97M-V": {"on_each_member's_sign": {"agree": 3, "disagree": 0}, "on_each_pair's_order": {"agree": 3, "disagree": 0}, "mean_difference": 0.157, "mean_absolute_difference_as_percent_of_the_mean_size": 23.0, "mean_absolute_difference_in_changes_between_members_as_percent_of_their_mean_size": 9.7}}}, {"quantity": "the peak of the total cross section for ionisation by electrons, in Å²", "methods_and_checks": ["The binary-encounter-Bethe (BEB) model, on PySCF's Hartree–Fock orbitals with its threshold moved to DFT's ionisation energy, or on G₀W₀'s levels from ωB97X-D3(BJ). Both have core potentials beyond Ne. On 1 measured peak cross section of a transition metal's compound, BEB on Hartree–Fock's levels is off by 0.30 Å² (2.0%), but that is too few to judge."], "members": [{"member": "MoCp", "BEB on Hartree–Fock's levels": 16.8, "BEB on G₀W₀'s levels": 20.1}, {"member": "MoCp(OH)", "BEB on Hartree–Fock's levels": 18.2, "BEB on G₀W₀'s levels": 21.5}, {"member": "MoCp(OH)2", "note": "The methods disagree on the spin of MoCp(OH)2: the quartet is lower in PBE0-D3(BJ) and r²SCAN-D4, by up to 0.10 eV. The relaxed MoCp(OH)2 is taken as the doublet in every method.", "BEB on Hartree–Fock's levels": 19.0, "BEB on G₀W₀'s levels": 22.8}], "agreement": {"BEB on G₀W₀'s levels against BEB on Hartree–Fock's levels": {"on_each_member's_sign": {"agree": 3, "disagree": 0}, "on_each_pair's_order": {"agree": 3, "disagree": 0}, "mean_difference": 3.47, "mean_absolute_difference_as_percent_of_the_mean_size": 19.3, "mean_absolute_difference_in_changes_between_members_as_percent_of_their_mean_size": 22.7}}}, {"quantity": "the mean static electronic polarisability, in Å³", "methods_and_checks": ["ωB97M-V without its VV10 term, in PySCF, with all electrons in x2c-TZVPPall and diffuse functions. The polarisability is the electronic part alone, from the dipole in small static fields. The check that follows covers only the members that are marked as within it. On 16 measured polarisabilities (of hydrides, halides, three metallocenes and OsO4), ωB97M-V is off by a mean of 0.31 Å³ (3.6%), which passes the limit of 6% that was set beforehand, as do its trends."], "members": [{"member": "MoCp", "note": "It has no value, since the dipole didn't change linearly with the field."}, {"member": "MoCp(OH)", "ωB97M-V": 14.1}, {"member": "MoCp(OH)2", "note": "The methods disagree on the spin of MoCp(OH)2: the quartet is lower in PBE0-D3(BJ) and r²SCAN-D4, by up to 0.10 eV. The relaxed MoCp(OH)2 is taken as the doublet in every method.", "ωB97M-V": 14.8}]}]}